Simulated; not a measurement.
{"formula": "Na4Ce3NpS8", "space_group": "R-3m", "property": "orbital make-up of the electronic states", "method": {"name": "r²SCAN, with Löwdin's projections of the states", "program": "our DFT code", "known_error": "In our tests on 61 crystals, our DFT code and VASP agreed within 0.05 eV on a centre and 1 point on a share nine times in ten, but another choice of orbitals often changes a share by 10 to 60% of itself, and typically moves a centre by 0.1 eV, or by 0.3 for an early metal's d and 0.7 for a metal's p."}, "notes": ["Our DFT code projects the states on free atoms' orbitals, made orthogonal by Löwdin's method, and our own script averages over energy, so counts and shares are approximate.", "A shell's centre is the mean energy of the middle 80% of its filled states, over all its element's atoms, and its marks are the means around their 10% and 90% points. Its count includes its share of the bonds, so a formally empty shell has one too.", "In reality the 5f states of Np are much changed by spin–orbit coupling and by correlation, which are left out, so their figures are only a rough guide.", "The shares of the highest filled and the lowest empty state are means over any states that are degenerate with them. Those within 0.3 eV can differ, since a flatter band nearby can outweigh that state.", "The rest of the states lies in shells that aren't named, such as most elements' outer s, or in no orbital, as between the atoms. Most metals' empty p shells aren't projected on, so their neighbours' counts and shares take in part of that weight.", "The d shells of Ce and Np are wide enough to take in part of the neighbours' states, so their weight in the filled states can be too high.", "These states are calculated without spin–orbit coupling, which would split Ce 4f, and could mix or swap the make-up of the band edges.", "The remaining notes are on the crystal's structure and ground state.", "r²SCAN leaves the 4f electron of trivalent Ce at the Fermi level, which can make an insulator a metal. A partly filled 4f shell has several states in r²SCAN, and a calculation can end in one that is up to 0.1 eV per atom above the lowest.", "A partly filled 5f shell has several states in r²SCAN, and a calculation can end in one that is up to 0.1 eV per atom above the lowest, with another gap and another ranking of the magnetic orders.", "The ground state's moments on neptunium are the spins alone, without the orbital moments that spin–orbit coupling brings. The real moments on neptunium, and their order, may be quite different, or they may vanish.", "r²SCAN puts the filled 5f levels of neptunium too high and the empty ones too low, so the real gap may be much wider than r²SCAN's.", "The ground state's two gaps alone don't show whether spin–orbit coupling has inverted the bands.", "With spin–orbit coupling a gap in r²SCAN is usually too narrow, unless the bands are inverted, so it needn't be nearer the real one than the gap without.", "r²SCAN can choose the wrong magnetic order, or give one to a crystal that really has none."], "caution": "The crystal's structure or ground state is in some doubt; see the notes after the results.", "values": {"filled_shells": {"Ce 5d": {"electrons_per_atom": 1.7, "centre_eV": null, "lower_mark_eV": null, "upper_mark_eV": -2.8}, "Ce 4f": {"electrons_per_atom": 1.2, "centre_eV": -0.31, "lower_mark_eV": -2.6, "upper_mark_eV": 0.0}, "Np 6d": {"electrons_per_atom": 1.9, "centre_eV": null, "lower_mark_eV": null, "upper_mark_eV": -2.9}, "Np 5f": {"electrons_per_atom": 4.2, "centre_eV": -0.82, "lower_mark_eV": -2.5, "upper_mark_eV": -0.5}, "S 3p": {"electrons_per_atom": 4.8, "centre_eV": -3.22, "lower_mark_eV": -4.2, "upper_mark_eV": -2.4}}, "shares_within_0.3_eV_of_the_valence_band_top_percent": {"Ce 4f": 98, "Np 5f": 1}, "shares_within_0.3_eV_of_the_conduction_band_bottom_percent": {"Ce 4f": 79, "Ce 5d": 10, "Np 6d": 5, "S 3p": 2, "Np 5f": 2, "the rest": 3}, "shares_of_the_highest_filled_state_percent": {"Ce 4f": 99, "Np 5f": 1}, "shares_of_the_lowest_empty_state_percent": {"Ce 5d": 56, "Np 6d": 26, "S 3p": 9, "the rest": 9}, "other_spins_edge_below_the_valence_band_top_eV": 2.15, "other_spins_edge_above_the_conduction_band_bottom_eV": 0.31, "top_and_bottom_have_opposite_spins": false}, "structure": {"cell": {"a": 8.308, "c": 19.836}, "sites": [["Na", "3a", 0, 0, 0], ["Na", "9e", 0.5, 0, 0], ["Ce", "9d", 0.5, 0, 0.5], ["Np", "3b", 0, 0, 0.5], ["S", "6c", 0, 0, 0.2453], ["S", "18h", 0.165, 0.835, 0.5778]], "relaxed_in": "r²SCAN", "starting_structure": "a calculated one from the Alexandria database"}, "ground_state": {"method": "r²SCAN", "program": "our DFT code", "energy_above_hull_meV_per_atom": 0, "magnetic_order": "ferromagnetic", "kind_of_order_is_decided_in_this_method": false}, "notes_on_the_results": {"notes": ["Part of Ce 5d lies far down, among the s bands, which pull its lower mark down to −12.6 eV, and can pull its centre too, which comes out at −4.48 eV, so neither is given as a value.", "Part of Np 6d lies far down, among the s bands, which pull its lower mark down to −12.9 eV, and can pull its centre too, which comes out at −4.92 eV, so neither is given as a value.", "Energies are from the valence-band top, and states are counted down to −12 eV, or −17 for Ce 5d, Np 6d and S 3p. A shell may have gaps between its marks, so its centre is a mean and needn't be a level. Weight in a distant band can pull a mark far out, and the centre too.", "The remaining notes are on the crystal's structure and ground state.", "The magnetic order is undecided, since the lowest states are too close to rank with confidence.", "The gap depends on the order: in r²SCAN and on the same k-points, another state, with opposed spins and no net moment, has a gap that is 0.11 eV wider."]}, "run_times": {"this_property": ["Our DFT code, r²SCAN single point with density of states (16 atoms, 5×5×5 k-mesh, 8×8×8 k-mesh for the density of states, spin-polarised): 3.0 min on 16 vCPUs (Intel Xeon)."]}}